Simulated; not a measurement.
{"formula": "Rb3H2I", "space_group": "P-3m1", "property": "relaxed structure and formation energy", "method": {"name": "r²SCAN+rVV10", "program": "dft"}, "notes": ["A learned potential took the relaxation's first steps, and DFT finished it. No distortion of lower symmetry was looked for, except any that an order of spins or orbitals brings, so the crystal may be unstable against one.", "The values with spin–orbit coupling rest on a further run, with no atom moved. All the others leave it out.", "The hull is built from a list of measured and predicted phases of these elements, in the same method. Most of those were relaxed by a learned potential and then loosely by DFT, which in a few left the potential's cell as it was.", "The formation energy leaves out zero-point energy, which matters with so much hydrogen.", "A label such as Rb1 counts that element's sites, in the structure's order.", "The formation energy is relative to bcc Rb, H₂ molecules and solid I₂.", "Our list of phases has no other structure of this formula, so none was compared.", "The gap in r²SCAN+rVV10 is typically 20 to 30% too narrow, by our tests."], "structure": {"cell": {"a": 4.548, "c": 11.218}, "sites": [["Rb", "1a", 0, 0, 0], ["Rb", "2d", "1/3", "2/3", 0.2858], ["H", "2d", "1/3", "2/3", 0.8575], ["I", "1b", 0, 0, 0.5]], "relaxed_in": "r²SCAN+rVV10", "before_relaxation": {"source": "a calculated one from the Open Quantum Materials Database", "space_group": "P-3m1", "cell": {"a": 4.567, "c": 11.452}, "sites": [["Rb", "1a", 0, 0, 0], ["Rb", "2d", "1/3", "2/3", 0.2891], ["H", "2d", "1/3", "2/3", 0.8553], ["I", "1b", 0, 0, 0.5]]}}, "values": {"formation_energy_eV_per_atom": -0.716, "energy_above_hull_meV_per_atom": 40, "cohesive_energy_eV_per_atom": 2.15, "band_gap_eV": 3.6, "gap_is_direct": true, "least_direct_gap_eV": 3.6, "density_g_per_cm3": 3.18, "volume_Å3_per_atom": 33.5, "magnetic_order": "none", "formation_energy_with_spin_orbit_eV_per_atom": -0.711, "band_gap_with_spin_orbit_eV": 3.56, "least_direct_gap_with_spin_orbit_eV": 3.56, "dimensions_of_bonding": 3, "is_polar": false, "nearest_neighbours_Å": {"Rb–H": 3.07, "Rb–I": 3.56}, "neighbours": {"Rb1": "6 H at 3.07 Å [RbH₆ octahedron, angles 85 to 95°]", "Rb2": "3 H at 3.08 Å and 3 I at 3.56 Å [RbH₃I₃ octahedron, uneven bonds, angles 79 to 95°]", "H": "6 Rb (3 at 3.07 and 3 at 3.08 Å)", "I": "6 Rb at 3.56 Å"}, "lowest_mixture_of_other_formulas": [{"formula": "RbH", "space_group": "Fm-3m", "share_of_atoms": 0.667, "formation_energy_eV_per_atom": -0.279, "structure_is_from": "the Materials Project"}, {"formula": "RbI", "space_group": "Fm-3m", "share_of_atoms": 0.333, "formation_energy_eV_per_atom": -1.71, "structure_is_from": "the Materials Project"}], "energy_above_that_mixture_meV_per_atom": 40}, "notes_on_the_results": {"notes": ["No moments survive from a start with parallel spins.", "The band gap is direct, at Γ."], "on_the_method": {"known_error": "On compounds with a large volume per atom in our tests, it missed measured formation enthalpies by 0.06 eV per atom and volumes by 1.7% on average. Its competing phases and elements may have used any of our builds. Put on one zero, their energies agreed within 0.13 meV per atom in nine of ten, but about one magnetic run in fifty ended in another state."}}, "run_times": {"relaxation_and_ground_state": ["The learned potential PET-MAD, first guess at the structure, which DFT may not use (6 atoms): 17 s on 4 vCPUs (AMD EPYC).", "r²SCAN+rVV10 single point, 2 runs (6 atoms): 5 s (36 k-points) and 9 s (50 k-points, spin-polarised) on 4 vCPUs (Intel Xeon).", "r²SCAN+rVV10 relaxation (6 atoms, 50 k-points, 6 steps): 13 s on 4 vCPUs (Intel Xeon).", "r²SCAN+rVV10 relaxation (6 atoms, 243 k-points, 2 steps): 6 s on 16 vCPUs (Intel Xeon).", "r²SCAN+rVV10 single point with band energies, 2 runs (6 atoms, 50 k-points): 6 s (bands at 3 k-points) and 10 s (bands at 51 k-points) on 4 vCPUs (Intel Xeon).", "r²SCAN+rVV10+SOC single point with band energies (6 atoms, 36 k-points, bands at 8 k-points): 9 s on 4 vCPUs (Intel Xeon).", "Together these used 6.2 vCPU-minutes."]}}